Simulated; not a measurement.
{"formula": "Ru2TeSe3", "space_group": "Pm", "property": "Bader charges", "method": {"name": "r²SCAN+rVV10, with Bader's analysis of the density", "program": "our DFT code", "known_error": "In our tests on over 100 crystals, our DFT code's and VASP's mean charges of an element differed by 0.01 e in the median, and by about 0.3 e at most, in perchlorates, where our DFT code's match a calculation with all the electrons."}, "notes": ["Sites are numbered by element in the order of the structure's list, and are given only where an element's atoms differ by 0.05 e or more.", "A Bader charge is not an oxidation state: in a salt it's usually smaller, and in an alloy it also counts how the atoms share the space.", "Our own script averages the atoms' charges, and gives any maximum of the density on a bond between two like atoms of a non-metal or metalloid to those atoms.", "Electrons between the atoms, as in an electride, count as an atom's unless the density has a maximum there.", "The values leave out spin–orbit coupling."], "values": {"mean_charges_e": {"Ru": 0.34, "Te": 0.12, "Se": -0.27}, "charges_of_unlike_sites_e": {"Ru1": 0.39, "Ru2": 0.29, "Se1": -0.26, "Se2": -0.3, "Se3": -0.24}, "mean_basin_volumes_Å3": {"Ru": 14.9, "Te": 27.4, "Se": 23.0}}, "structure": {"cell": {"a": 5.859, "b": 3.636, "c": 5.927, "beta": 92.08}, "sites": [["Ru", "1a", 0, 0, 0], ["Ru", "1b", 0.0018, 0.5, 0.6105], ["Te", "1a", 0.7571, 0, 0.3823], ["Se", "1a", 0.277, 0, 0.7158], ["Se", "1b", 0.1995, 0.5, 0.2253], ["Se", "1b", 0.7261, 0.5, 0.8928]], "relaxed_in": "r²SCAN+rVV10", "starting_structure": "a calculated one from the Open Quantum Materials Database"}, "ground_state": {"method": "r²SCAN+rVV10", "program": "our DFT code", "energy_above_hull_meV_per_atom": 142, "magnetic_order": "none"}, "notes_on_the_results": {"notes": ["The remaining notes are on the crystal's structure and ground state.", "Spin–orbit coupling takes the ground state's density of states at the Fermi level from 0.15 to 0.11 per eV per atom."]}, "run_times": {"this_property": ["Our DFT code, r²SCAN+rVV10 single point with Bader charges (6 atoms, 648 k-points): 21 s on 16 vCPUs (AMD EPYC)."]}}